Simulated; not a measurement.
{"formula": "YNiC2", "space_group": "Amm2", "property": "sound speeds, the Debye temperature, and rough estimates of the thermal conductivity", "method": {"name": "Christoffel's equation for sound, starting from the crystal as relaxed in optB86b-vdW", "program": "VASP 6.6.1", "run_in": "optB86b-vdW", "by_quantity": ["Debye temperature, longitudinal speed of sound, transverse speed of sound: optB86b-vdW, from the elastic constants"], "in_general": "The elastic constants, from strained cells in the ground state's own method, give the speeds and the Debye temperature. Cahill's model gives the conductivity of a glass, and Slack's formula a rough one for the crystal, with no scattering calculated and the anharmonicity guessed from Poisson's ratio. In our test on 51 measured crystals, with r²SCAN's elastic constants, Slack's was typically off by a factor of 2.6, either way. The ground state's own program gives the stresses. Our own scripts fit the elastic constants to them, and apply the published formulas."}, "values": {"longitudinal_sound_speed_of_a_polycrystal_in_km/s": 7.12, "shear_sound_speed_of_a_polycrystal_in_km/s": 4.14, "Debye_mean_of_the_sound_speeds_in_km/s": 4.55, "highest_sound_speed_in_any_direction_in_km/s": 8.22, "lowest_sound_speed_in_any_direction_in_km/s": 3.8, "acoustic_impedance_of_a_polycrystal_in_MRayl": 42.2, "Debye_temperature_from_the_elastic_constants_in_K": 592, "least_lattice_thermal_conductivity_at_300_K_by_Cahill's_model_in_W/(m_K)": 1.3, "lattice_thermal_conductivity_at_300_K_by_Slack's_formula_in_W/(m_K)": null}, "structure": {"cell": {"a": 3.572, "b": 4.5, "c": 5.991}, "sites": [["Y", "2a", 0, 0, 0], ["Ni", "2b", 0.5, 0, 0.3881], ["C", "4e", 0.5, 0.1526, 0.6989]], "relaxed_in": "optB86b-vdW", "starting_structure": "a calculated one from the Materials Project"}, "notes_on_the_results": {"notes": ["Sound, from the elastic constants by VASP's optB86b-vdW: in a polycrystal 7.12 km/s lengthwise and 4.14 in shear, from a bulk modulus of 166 GPa, a shear modulus of 101 GPa and a density of 5.92 g/cm³. Its acoustic impedance is 42.2 MRayl.", "The three waves' speeds in km/s are 6.08, 3.99 and 3.80 along a; 8.14, 4.70 and 3.80 along b; 7.44, 4.70 and 3.99 along c. Over all directions they range from 3.80 to 8.22.", "Debye temperature: 592 K, from a mean speed of 4.55 km/s, which is over the single crystal's directions and weights the slowest waves most.", "Cahill's model gives 1.30 W/(m K) at 300 K for the conductivity that its lattice would have as a glass, which is roughly the least that it could have.", "In optB86b-vdW it is a metal, whose electrons carry and scatter heat, so Slack's estimate is left out."]}, "run_times": {"this_calculation": ["The learned potential PET-OMat, finite-difference Hessian to precondition DFT's relaxation, 6 runs (4 atoms): 10 to 14 s each on 4 vCPUs (Intel Xeon), summing to 68 s.", "VASP, optB86b-vdW relaxation in a fixed cell for the elastic constants, 6 runs (4 atoms, 8,400 k-points): from 50 min (4 steps) to 2.8 h (7 steps) on 16 vCPUs, summing to 8.7 h.", "Together these used 139 vCPU-hours."]}}